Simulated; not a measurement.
{"reaction": "[Ni(OH)₂(H₂O)₄]⁺ + H⁺ + e⁻ ⇌ [Ni(OH)(H₂O)₅]⁺", "what": "Reduction of Ni(III) with only water's ligands, at a net charge of +1, to Ni(II), with a proton for each electron", "about": "An equilibrium in water at 25 °C and infinite dilution, of the sort that decides what wet etches, cleans and polishes dissolve and keep in solution. A complex here has one central atom, and is given in its lowest form found, with whatever number of bound waters that has. Ions and ligands are crossed to fill series, so many of these species would really precipitate, polymerise or react further, or form too slowly to be seen, and none of that is considered.", "series": ["Reduction of M(III) with only water's ligands, at a net charge of +1, to M(II), with a proton for each electron", "Reduction of Ni(III) with only water's ligands, at a net charge of q, to Ni(II), with a proton for each electron"], "method": {"solvent": "There are two models of the water, both inside a continuum. The fuller one gives each solute 12 explicit outer waters, beyond any that are bound to its centre. The other has no outer waters. The continuum has no hydrogen bonds, and hydrates small or highly charged ions too weakly, so without outer waters a reaction that neutralises charge is often too favourable by many powers of ten.", "structures": "The learned potential OrbMol-v2, with a cheap continuum and corrections from DFT, searched the number of bound waters, the donors, the protons' places, the shape and the conformation. The lowest forms were then relaxed in B3LYP-D4 by PySCF, in C-PCM water with SMD's radii, with def2-SVP on H to F, def2-TZVP on heavier atoms (less the main groups' f functions), and diffuse functions on N, chalcogens and halogens. They were ranked by their free energy in ωB97M-V, the main method, less 8 kJ/mol for each bound water, which is our estimate of its gain from outer waters. The lowest was given outer waters, as were any close second and any likely form with one or two more bound waters, which may last only among outer ones. The lowest of those was then taken, by that method and the potential's vibrations, or by DFT's own where those were in doubt. It's used in every method. The model with no outer waters uses the form from which that cluster was begun, which needn't be its own lowest. Except under its clusters, a species is described below as it is with no outer waters.", "outer_waters": "The learned potential searched about 250 arrangements of the outer waters on that form, and B3LYP-D4 relaxed the whole of the likeliest cluster in which the solute keeps its protons and ligands. Its vibrations are from one-sided differences of DFT's forces, less the potential's estimate of their anharmonic error. A solute X has the chemical potential of X(H₂O)₁₂, less that of (H₂O)₁₂ at a twelfth of the liquid's concentration. One minimum so stands for the liquid's many arrangements. Bound waters may come off as it relaxes, which leaves more than 12 outer ones, and those further ones are subtracted at water's own chemical potential. The solute's conformation isn't searched again among the waters, so it may keep an inner hydrogen bond that they would really open. A free ligand, or an ion with only water's ligands, usually has the mean of two or three independent searches. Any CCSD(T) value with outer waters is ωB97M-V's, plus what CCSD(T) changes in the reaction without them, in which each proton is for this counted as H₃O⁺ less H₂O. There is none if a species has another form among the waters.", "free_energies": "All methods share the terms for nuclear motion: a rigid rotor with B3LYP-D4's unscaled harmonic vibrations, from differences of its forces, with Grimme's free-rotor entropy for modes under about 100 cm⁻¹. Small imaginary wavenumbers, which waters' nearly free turns often give, count as real. The terms include the spin's multiplicity and the symmetry number, which for a complex and its clusters is that of its donors on the nearest ideal polyhedron, halved if it's chiral and its ligand isn't. A linear complex has the whole molecule's, if that is larger. Other forms, conformers and orbital degeneracy aren't counted. Solutes are at 1 mol/L, and water is the pure liquid.", "energies": "Final energies are single points by PySCF, in the def2-TZVPD basis with density fitting, in SMD's continuum of water at 25 °C, with SMD18's radii for Br and I and at least 2 Å for each metal. Elements past Kr have def2's scalar-relativistic core potentials, and there is no other relativity, no spin–orbit coupling and no counterpoise correction. The second continuum is C-PCM, with 1.2 times the van der Waals radii (1.32 Å for H, and at least 2.4 Å for metals) and no surface tensions. The values in a vacuum are on the same structures. There most ions with two or more negative charges don't bind their last electrons, which only the basis holds in. Open shells are unrestricted. Several fillings of the centre's open shell were tried where its levels lie close. ", "water": "With outer waters, a water molecule's chemical potential is the step from (H₂O)₁₂ to (H₂O)₁₃, by the means of about 16 searches of each. Without them, it's that of one molecule in the continuum, at 55.34 mol/L.", "electrons": "The electron is at the standard hydrogen electrode, with H₂ gas at 1 bar calculated in the same method.", "properties": "Charges, spins and Wiberg's bond orders are of ωB97M-V's orbitals in SMD, in intrinsic atomic orbitals that are built on the free atoms' Hartree–Fock orbitals. The frontier levels are that calculation's too, where the lowest empty one is often a diffuse state, and the dipole is about the centre of mass.", "tests": "Of 464 species that were searched again with twice the starts, 13 came out over 14 kJ/mol lower with outer waters, which is 2.5 powers of ten in a constant, and 13 as much higher. The largest fall was 25 kJ/mol. Of 925 searches of outer waters on ions that had several, 1 ended over 25 kJ/mol above their middle one, or the lower of two. Such a stray is left out, but wouldn't be noticed in a complex with a ligand, which nearly always has only one. In 189 reactions with no outer waters, ωB97M-V/def2-QZVPPD was 2.9 kJ/mol from the main method on average (4.2% of their free energies' mean size). In 189 reactions with no outer waters, ωB97M-V by Psi4 was 0.9 kJ/mol from the main method on average (1.3% of their free energies' mean size).", "runs": "The runs below include those on rival forms, whose warnings needn't apply to the forms that are used."}, "results": [{"model": "with 12 outer waters", "equation": "[Ni(OH)₂(H₂O)₄]⁺ + H⁺ + e⁻ ⇌ [Ni(OH)(H₂O)₅]⁺", "known_error": "Against 76 potentials that were measured, or follow from measured constants, ωB97M-V's values with 12 outer waters were 0.20 V off on average (34% of their mean size), with a mean error of +0.12. The other methods' average misses were: PBE0-D3(BJ) 0.19, r²SCAN-D4 0.31, CCSD(T) 0.08 (on 12). Between like-charged cases that differ only in the ion or the ligand, the 104 changes were off by 35% of their measured mean size, and 96% of the 83 of 0.2 V or more had the right sign. Within one oxidation state, the 46 changes were off by 14% of their measured mean size, and 100% of the 35 of 0.2 V or more had the right sign. The check of ωB97M-V, whose marks were 0.3 V, 50% and 85%, was passed. For the 6 with this case's charges, the mean error was +0.16, with a standard deviation of 0.28. For the 47 with only water's ligands, the mean error was +0.14, with a standard deviation of 0.27. Too few have this ion to give an error for those.", "scatter": "Independent searches of one solute's outer waters scatter by about 6 kJ/mol, which here is a standard deviation of about 0.05 in the value.", "standard potential against the hydrogen electrode, in V": {"ωB97M-V": 2.5, "PBE0-D3(BJ)": 2.43, "r²SCAN-D4": 1.69}, "agreement": "The 3 methods agree in sign, and span 0.81, or 32% of ωB97M-V's value. They share the structures and the model of the water, whose errors aren't in that spread."}, {"model": "with no outer waters", "equation": "[Ni(OH)₂(H₂O)₄]⁺ + H⁺ + e⁻ ⇌ [Ni(OH)(H₂O)₅]⁺", "known_error": "Against 76 potentials that were measured, or follow from measured constants, ωB97M-V's values with no outer waters were 0.47 V off on average (83% of their mean size), with a mean error of +0.43. The other methods' average misses were: PBE0-D3(BJ) 0.36, r²SCAN-D4 0.27, LC-ωPBE-D3(BJ) 0.44, CCSD(T) 0.29 (on 12). Between like-charged cases that differ only in the ion or the ligand, the 104 changes were off by 29% of their measured mean size, and 99% of the 83 of 0.2 V or more had the right sign. Within one oxidation state, the 46 changes were off by 18% of their measured mean size, and 100% of the 35 of 0.2 V or more had the right sign. The check of ωB97M-V, whose marks were 0.3 V, 50% and 85%, was missed. For the 6 with this case's charges, the mean error was +0.26, with a standard deviation of 0.21. For the 47 with only water's ligands, the mean error was +0.43, with a standard deviation of 0.37. Too few have this ion to give an error for those.", "standard potential against the hydrogen electrode, in V": {"ωB97M-V": 2.42, "PBE0-D3(BJ)": 2.29, "r²SCAN-D4": 1.6, "LC-ωPBE-D3(BJ)": 2.32}, "agreement": "The 4 methods agree in sign, and span 0.82, or 34% of ωB97M-V's value. They share the structures and the model of the water, whose errors aren't in that spread.", "in_another_continuum": {"ωB97M-V in C-PCM": 2.4}}], "change_per_unit_of_pH_V": -0.059, "free_energy's_parts_kJ_per_mol, with H₂ as the reductant": {"ωB97M-V energy in a vacuum": -225.7, "ωB97M-V SMD solvation": -21.0, "B3LYP-D4 nuclear motion, with spin and symmetry": 13.3, "total with no outer waters": -233.5, "ωB97M-V change to the model with outer waters": -7.4, "total with 12 outer waters": -240.9}, "species": [{"species": "[Ni(OH)₂(H₂O)₄]⁺", "spin": "doublet", "spins_tried": ["doublet", "quartet"], "ωB97M-V_⟨S²⟩": 0.844, "coordination_number": 6, "shape": "octahedral", "opposite_each_other": ["H₂O and H₂O", "H₂O and OH", "H₂O and OH"], "bonds_to_the_centre": [{"donor": "OH", "B3LYP-D4_lengths_Å": [1.827, 1.833], "ωB97M-V_bond_orders": [0.56, 0.55]}, {"donor": "H₂O", "B3LYP-D4_lengths_Å": [1.996, 1.997, 2.143, 2.148], "ωB97M-V_bond_orders": [0.2, 0.2, 0.16, 0.16]}], "ωB97M-V_charges_e": {"Ni": 1.54, "H₂O, on average": 0.12, "OH, on average": -0.51}, "ωB97M-V_spin_on_the_centre": 1.11, "most_positive_proton": {"on": "O", "ωB97M-V_charge_e": 0.443, "B3LYP-D4_bond_length_Å": 0.973}, "ωB97M-V_levels_eV": {"highest filled": -10.582, "lowest empty": -2.03}, "ωB97M-V_dipole_D": 4.69, "ωB97M-V_SMD_solvation_energy_kJ_per_mol": -333.4, "B3LYP-D4_zero_point_energy_kJ_per_mol": 333.5, "symmetry_number": 2, "searched": {"relaxations by the learned potential": 792, "constitutions ranked by DFT": 39, "forms that DFT began to relax": 26}, "other_forms": [{"form": "[NiO(H₂O)₅]⁺", "spin": "quartet", "shape": "octahedral", "donors": {"O": 1, "H₂O": 5}, "free_energy_above_it_with_no_outer_waters_kJ_per_mol": {"ωB97M-V": -7.7, "PBE0-D3(BJ)": -1.8, "r²SCAN-D4": 48.2, "LC-ωPBE-D3(BJ)": -3.1}}, {"form": "[Ni(OH)₂(H₂O)₃]⁺", "spin": "doublet", "shape": "square pyramidal", "donors": {"H₂O": 3, "OH": 2}, "free_energy_above_it_with_no_outer_waters_kJ_per_mol": {"ωB97M-V": 16.4, "PBE0-D3(BJ)": 11.1, "r²SCAN-D4": 18.6, "LC-ωPBE-D3(BJ)": 8.9}}], "B3LYP-D4_harmonic_wavenumbers_cm⁻¹": "72i 96 127 131 137 158 165 174 180 189 206 229 240 252 267 287 327 342 389 479 502 556 563 568 589 593 615 716 718 913 976 1568 1574 1576 1582 3718 3722 3741 3745 3768 3772 3795 3795 3816 3821", "B3LYP-D4_atoms_Å": "Ni 0.000 0.000 0.000; O -1.763 -0.930 0.789; O 0.858 0.130 1.615; O 1.705 0.752 -1.067; O -0.720 1.669 0.185; O -0.858 -0.209 -1.791; O 0.796 -1.813 -0.252; H -2.299 -0.271 1.260; H -1.565 -1.616 1.449; H 0.186 0.250 2.305; H 1.895 1.663 -0.790; H 2.510 0.250 -0.858; H -0.320 2.072 0.972; H -1.813 -0.026 -1.756; H -0.494 0.427 -2.432; H 1.028 -2.192 0.614; H 0.191 -2.449 -0.671", "forms_compared_with_outer_waters": {"about": "Each is from its own search, and as DFT left it. Their free energies are by ωB97M-V and the learned potential's vibrations, and are unsure by about 10 kJ/mol. ", "forms": [{"form": "[Ni(OH)₂(H₂O)₄]⁺", "spin": "doublet", "shape": "octahedral", "donors": {"H₂O": 4, "OH": 2}, "free_energy_kJ_per_mol": 0}, {"form": "[NiO(H₂O)₅]⁺", "spin": "quartet", "shape": "octahedral", "donors": {"O": 1, "H₂O": 5}, "free_energy_kJ_per_mol": 0}]}, "its_clusters_with_outer_waters": [{"hydrogen_bonds_given_to_the_outer_waters": 9, "hydrogen_bonds_taken_from_them": 5, "ωB97M-V_charge_on_them_e": 0.27, "B3LYP-D4_bonds_to_the_centre_Å": {"OH": [1.852, 1.855], "H₂O": [1.953, 1.958, 2.151, 2.185]}, "ωB97M-V_chemical_potential_less_that_with_no_outer_waters_kJ_per_mol": -22.5}, {"hydrogen_bonds_given_to_the_outer_waters": 10, "hydrogen_bonds_taken_from_them": 6, "ωB97M-V_charge_on_them_e": 0.27, "B3LYP-D4_bonds_to_the_centre_Å": {"OH": [1.848, 1.858], "H₂O": [1.953, 1.954, 2.166, 2.193]}, "ωB97M-V_chemical_potential_less_that_with_no_outer_waters_kJ_per_mol": -20.8}], "the_first_cluster's_B3LYP-D4_atoms_Å": "Ni 0.000 0.000 0.000; O -1.431 -0.791 1.398; O 1.311 0.058 1.307; O 1.390 0.687 -1.541; O -0.538 1.748 0.313; O -1.285 -0.133 -1.472; O 0.559 -1.812 -0.469; H -1.568 -0.208 2.183; H -1.186 -1.690 1.744; H 1.097 0.742 1.981; H 1.269 1.645 -1.635; H 2.301 0.575 -1.181; H 0.008 2.148 1.011; H -2.159 -0.516 -1.160; H -1.474 0.776 -1.828; H 1.064 -2.213 0.287; H -0.236 -2.410 -0.600; O 1.861 -2.517 1.811; H 1.721 -1.538 1.873; H 2.798 -2.617 1.517; O -1.528 -3.468 -0.554; H -1.433 -3.582 0.419; H -2.321 -2.913 -0.662; O -0.791 -3.313 2.113; H -1.076 -3.688 2.980; H 0.187 -3.261 2.129; O -1.955 1.020 3.388; H -2.514 0.818 4.153; H -2.504 1.560 2.768; O -4.948 1.102 -0.322; H -4.296 1.581 0.248; H -5.772 1.092 0.187; O 4.403 -2.436 0.717; H 5.151 -2.404 1.332; H 4.252 -1.498 0.446; O -2.998 2.282 1.211; H -2.100 2.073 0.822; H -3.051 3.250 1.234; O 0.543 2.093 3.033; H 1.065 2.327 3.814; H -0.323 1.764 3.367; O -1.662 -4.396 4.496; H -1.079 -4.192 5.244; H -2.525 -4.038 4.758; O -3.456 -1.191 -0.386; H -4.108 -0.447 -0.382; H -2.940 -1.074 0.444; O 3.614 0.123 0.006; H 2.828 0.177 0.623; H 4.195 0.861 0.246; O -1.437 2.486 -2.109; H -1.050 2.503 -1.200; H -2.317 2.881 -2.019"}, {"species": "[Ni(OH)(H₂O)₅]⁺", "spin": "triplet", "spins_tried": ["triplet"], "ωB97M-V_⟨S²⟩": 2.003, "coordination_number": 6, "shape": "octahedral", "opposite_each_other": ["H₂O and H₂O", "H₂O and H₂O", "H₂O and OH"], "bonds_to_the_centre": [{"donor": "OH", "B3LYP-D4_lengths_Å": [1.971], "ωB97M-V_bond_orders": [0.29]}, {"donor": "H₂O", "B3LYP-D4_lengths_Å": [2.123, 2.123, 2.124, 2.126, 2.126], "ωB97M-V_bond_orders": [0.15, 0.15, 0.15, 0.14, 0.15]}], "ωB97M-V_charges_e": {"Ni": 1.39, "OH": -0.8, "H₂O, on average": 0.08}, "ωB97M-V_spin_on_the_centre": 1.77, "most_positive_proton": {"on": "O", "ωB97M-V_charge_e": 0.432, "B3LYP-D4_bond_length_Å": 0.971}, "ωB97M-V_levels_eV": {"highest filled": -9.616, "lowest empty": 0.473}, "ωB97M-V_dipole_D": 6.05, "ωB97M-V_SMD_solvation_energy_kJ_per_mol": -354.4, "B3LYP-D4_zero_point_energy_kJ_per_mol": 353.0, "symmetry_number": 4, "searched": {"relaxations by the learned potential": 264, "constitutions ranked by DFT": 8, "forms that DFT began to relax": 6}, "other_forms": [{"form": "[Ni(OH)(H₂O)₄]⁺", "spin": "triplet", "shape": "square pyramidal", "donors": {"H₂O": 4, "OH": 1}, "free_energy_above_it_with_no_outer_waters_kJ_per_mol": {"ωB97M-V": 20.7, "PBE0-D3(BJ)": 16.4, "r²SCAN-D4": 23.5, "LC-ωPBE-D3(BJ)": 15.4}}], "B3LYP-D4_harmonic_wavenumbers_cm⁻¹": "39 67 89 96 104 110 115 122 127 139 144 154 167 172 173 246 254 306 314 327 432 443 445 452 458 467 538 550 560 574 578 680 1571 1572 1578 1583 1585 3746 3749 3750 3754 3755 3812 3821 3824 3826 3828 3829", "B3LYP-D4_atoms_Å": "Ni 0.000 0.000 0.000; O -1.500 -0.931 0.877; O 0.534 -1.719 -1.127; O -1.312 0.729 -1.503; O 1.491 -0.564 1.402; O 1.537 1.010 -1.067; O -0.302 1.762 1.151; H -1.180 -1.391 1.666; H 0.798 -1.533 -2.043; H -0.215 -2.333 -1.196; H -1.112 0.388 -2.391; H -2.221 0.440 -1.323; H 1.561 -1.527 1.508; H 1.318 -0.223 2.295; H 1.292 1.896 -1.378; H 2.337 1.140 -0.533; H -0.371 2.575 0.623; H -1.149 1.693 1.621", "its_clusters_with_outer_waters": [{"hydrogen_bonds_given_to_the_outer_waters": 11, "hydrogen_bonds_taken_from_them": 7, "ωB97M-V_charge_on_them_e": 0.13, "B3LYP-D4_bonds_to_the_centre_Å": {"OH": [2.027], "H₂O": [2.128, 2.13, 2.136, 2.139, 2.145]}, "ωB97M-V_chemical_potential_less_that_with_no_outer_waters_kJ_per_mol": -28.0}, {"hydrogen_bonds_given_to_the_outer_waters": 10, "hydrogen_bonds_taken_from_them": 5, "ωB97M-V_charge_on_them_e": 0.21, "B3LYP-D4_bonds_to_the_centre_Å": {"OH": [2.028], "H₂O": [2.088, 2.099, 2.129, 2.151, 2.158]}, "ωB97M-V_chemical_potential_less_that_with_no_outer_waters_kJ_per_mol": -30.5}, {"hydrogen_bonds_given_to_the_outer_waters": 10, "hydrogen_bonds_taken_from_them": 6, "ωB97M-V_charge_on_them_e": 0.17, "B3LYP-D4_bonds_to_the_centre_Å": {"OH": [2.026], "H₂O": [2.103, 2.118, 2.119, 2.13, 2.166]}, "ωB97M-V_chemical_potential_less_that_with_no_outer_waters_kJ_per_mol": -28.7}], "the_first_cluster's_B3LYP-D4_atoms_Å": "Ni 0.000 0.000 0.000; O -1.338 -0.987 1.158; O 0.683 -1.827 -0.890; O -1.452 0.230 -1.554; O 1.565 -0.197 1.429; O 1.329 1.032 -1.305; O -0.562 1.880 0.844; H -1.211 -0.767 2.097; H 0.261 -1.917 -1.777; H 0.329 -2.571 -0.343; H -1.240 -0.369 -2.307; H -2.324 -0.057 -1.193; H 1.536 -1.069 1.900; H 1.431 0.474 2.139; H 1.118 1.994 -1.342; H 2.255 0.955 -0.960; H -0.197 2.608 0.289; H -1.544 2.031 0.835; O 1.283 -2.514 2.825; H 2.019 -3.085 3.090; H 0.703 -3.051 2.230; O 0.671 1.658 3.242; H 0.152 1.956 2.456; H 1.103 2.442 3.610; O 3.740 0.374 -0.204; H 3.143 0.116 0.533; H 3.787 -0.437 -0.757; O 0.302 3.553 -1.151; H -0.599 3.507 -1.564; H 0.612 4.467 -1.225; O -2.185 2.900 -2.007; H -2.677 2.943 -1.162; H -1.901 1.958 -2.027; O -3.545 -0.303 0.097; H -4.250 -0.964 0.161; H -2.737 -0.649 0.631; O 3.292 -1.857 -1.825; H 3.730 -2.721 -1.831; H 2.407 -2.001 -1.416; O -0.475 -3.379 0.980; H -0.949 -2.470 1.088; H -1.157 -4.062 0.909; O -0.403 -1.496 -3.379; H -0.732 -2.088 -4.071; H 0.438 -1.087 -3.714; O -3.226 2.317 0.588; H -3.542 1.385 0.469; H -3.748 2.694 1.312; O 1.959 -0.227 -3.739; H 2.558 -0.870 -3.306; H 1.701 0.352 -2.987; O -0.567 -0.730 4.089; H 0.099 -1.385 3.798; H -0.135 0.135 3.930"}], "run_times": ["a search by a learned potential (OrbMol-v2, with a cheap continuum), with single points by B3LYP-D4 in C-PCM water in PySCF, 6 runs (3 to 18 atoms): 18 to 868 s each on 8 vCPUs (AMD EPYC, Intel Xeon).", "relaxation of the likeliest forms by B3LYP-D4 in C-PCM water, in PySCF, 6 runs (14 to 18 atoms): 202 to 1,195 s each on 8 vCPUs (AMD EPYC, Intel Xeon).", "a search by a learned potential (OrbMol-v2, with a cheap continuum), with single points and forces by B3LYP-D4 in C-PCM water in PySCF, 3 runs (17 to 18 atoms): 175 to 570 s each on 8 vCPUs (AMD EPYC, Intel Xeon).", "relaxation of the likeliest forms by B3LYP-D4 in C-PCM water, in PySCF (3 atoms): 17 s on 4 vCPUs (AMD EPYC).", "vibrations by B3LYP-D4 in C-PCM water, in PySCF, 2 runs (2 to 3 atoms): 5 to 7 s each on 4 vCPUs (AMD EPYC).", "def2-TZVPD single points in PySCF, in four functionals in SMD water, and in ωB97M-V also in C-PCM and a vacuum, 16 runs (2 to 18 atoms): 5 to 517 s each on 4 vCPUs (AMD EPYC, Intel Xeon).", "vibrations by B3LYP-D4 in C-PCM water, in PySCF, 5 runs (14 to 18 atoms): 209 to 344 s each on 16 vCPUs (AMD EPYC, Intel Xeon).", "a search of outer waters by a learned potential (OrbMol-v2, with a cheap continuum), 7 runs (53 to 54 atoms): 560 to 1,060 s each on 32 vCPUs (AMD EPYC, Intel Xeon).", "relaxation with outer waters by B3LYP-D4 in C-PCM water, in PySCF, 7 runs (53 to 54 atoms): 1,017 to 2,842 s each on 16 vCPUs (AMD EPYC, Intel Xeon).", "def2-TZVPD single points in PySCF, in three functionals in SMD water, 7 runs (53 to 54 atoms): 1,310 to 1,985 s each on 16 vCPUs (AMD EPYC, Intel Xeon).", "vibrations with outer waters by B3LYP-D4 in C-PCM water, in PySCF, 15 runs (53 to 54 atoms): 1,527 to 2,191 s each on 32 vCPUs (AMD EPYC, Intel Xeon).", "relaxation by B3LYP-D4 in C-PCM water, in PySCF (2 atoms): 17 s on 4 vCPUs (AMD EPYC)."]}